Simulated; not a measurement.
{"formula": "SrNi2Sb2", "space_group": "P4/nmm", "property": "plasma frequency and Fermi velocity", "method": {"name": "r²SCAN", "program": "The DFT code and BoltzTraP2 26.3.1", "known_error": "In our tests on 28 metals, its plasma frequencies missed the measured ones by 13% in the median and were mostly too high, most of all in the magnets Fe and FeSn, at 1.7 and 2.6 times the measured."}, "notes": ["BoltzTraP2 interpolated the bands from 4356 irreducible k-points. The sums over the Fermi surface are at 300 K, without spin–orbit coupling. The plasma frequency is Drude's, unscreened. All electrons are taken to have one mean free path λ, which isn't calculated. Correlations that make electrons heavier are left out."], "values": {"plasma_frequency_eV": 3.99, "rms_fermi_velocity_1e5_m_per_s": 4.51, "resistivity_times_mean_free_path_1e-16_ohm_m2": 15.0, "lowest_plasma_frequency_eV": 2.5, "highest_plasma_frequency_eV": 4.55, "resistivity_times_mean_free_path_along_best_axis_1e-16_ohm_m2": 11.9, "resistivity_times_mean_free_path_along_worst_axis_1e-16_ohm_m2": 31.5}, "structure": {"origin_choice": 2, "cell": {"a": 4.498, "c": 10.205}, "sites": [["Sr", "2c", 0.25, 0.25, 0.2417], ["Ni", "2a", 0.75, 0.25, 0], ["Ni", "2c", 0.25, 0.25, 0.6227], ["Sb", "2b", 0.75, 0.25, 0.5], ["Sb", "2c", 0.25, 0.25, 0.8755]], "relaxed_in": "r²SCAN", "starting_structure": "a calculated one from the Open Quantum Materials Database"}, "ground_state": {"method": "r²SCAN", "program": "dft", "energy_above_hull_meV_per_atom": 6, "magnetic_order": "none"}, "notes_on_the_results": {"notes": ["The plasma frequency is 4.55 eV in the ab plane and 2.50 along c, with a root mean square of 3.99. On their own k-mesh, these sums have 0.62 states per eV and atom at the Fermi level.", "The resistivity times λ is 11.9 × 10⁻¹⁶ Ω m² in the ab plane and 31.5 along c, with a harmonic mean of 15.0.", "The remaining notes are on the crystal's structure and ground state.", "The crystal lies 6 meV per atom above another structure of this formula, one from our own calculations in space group C2/m."]}, "run_times": {"this_property": ["r²SCAN single point with band energies (10 atoms, 216 k-points, bands at 50 k-points): 23 s on 4 vCPUs (AMD EPYC).", "r²SCAN single point with band energies, 14 runs (10 atoms, 216 k-points): from 11 s (bands at 105 k-points) to 32 s (bands at 1,089 k-points) on 16 vCPUs (AMD EPYC), summing to 5.5 min.", "BoltzTraP2, band interpolation and Boltzmann transport, 5 runs (10 atoms, 6 bands): from 3 s (50 irreducible k-points) to 19 s (1,650 irreducible k-points) on 4 vCPUs (Intel Xeon), summing to 37 s.", "BoltzTraP2, band interpolation and Boltzmann transport (10 atoms, 6 bands, 4,356 irreducible k-points): 2.0 min on 32 vCPUs (AMD EPYC).", "Together these used 2.6 vCPU-hours."]}}